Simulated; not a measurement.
{"subject": "A step of wet etching: the W–N bond of WO₂(OH)–NHWO₂OH, attacked in water by HF with H₃O⁺, with 3 further water molecules", "context": "The cluster is a free molecule that stands for one site of the oxidised surface of a nitride of W, with no lattice to hold it. A metal starts with at most four neighbours here, fewer than it has in many solids, and so may react far more easily than its film. Its levels include its uptake of water, which is taken to be fast, so they aren't like for like with a nonmetal's. It can take up only the case's own few waters, which it shares with any second metal, so it may still have too few. The etchant is met in acidified HF. Clusters and etchants are crossed systematically, so this needn't be a workable etch, and one step's rate isn't a film's etch rate.", "cluster_smiles": "[O]=[W](=[O])([OH])[NH:2][W:1](=[O])(=[O])[OH]", "etchant_smiles": "[FH:3].[OH3+]", "numbered_atoms": "1 is the centre, 2 leaves it, and 3 or an atom like it attacks. Protons on N, O, S and halogens are free to move, so the names are of the starting forms.", "total_charge": 1, "method": {"search": "A learned potential (OrbMol-v2), with a correction for the solvent that we fitted to DFT, searched at random for the complexes, intermediates and saddles, with protons passing directly or by way of the other molecules. It kept only paths on which the named etchant breaks the named bond, though a water may bind the centre too, and which leave the cluster's other bonds whole. So an attack by another of the molecules, on another bond or on a capping group may be faster. It also left out structures with a further bridge to a metal, which can be much lower. Most of that search ran on a quicker network that we taught to copy the potential, which then refined the lowest. A second search tried more of the waters on each metal, and other ways of sharing them and their protons, at the minima and saddles of the likelier paths, and a third did so again at those that then seemed to decide the barrier. DFT converged those that seemed clearly lower, and ωB97M-V chose among them. B3LYP-D4 binds each of a metal's ligands about 10 kJ/mol more weakly than ωB97M-V. That, and its liking for H₃O⁺, were then allowed for in choosing those forms, the paths and the side wells. All structures are closed shells, so no path by way of radicals, or of the solid's own electrons and holes, was searched.", "structures_and_vibrations": "B3LYP-D4 in PySCF, in a C-PCM continuum of water with SMD's radii (but at least 2 Å for metals), then converged the lowest candidates, followed each saddle downhill to both its ends by relaxations in short steps, and gave the vibrations, by differences of its forces. Its basis is def2-SVP on H to F, and def2-TZVP on heavier atoms without the main groups' f functions, with diffuse functions on N, chalcogens and halogens. Every structure, vibration and energy here is from DFT or beyond. ", "energies": "Final energies are single points by PySCF, in the def2-TZVPD basis with density fitting, in SMD's continuum of water at 25 °C, with SMD18's radii for Br and I and at least 2 Å for each metal. Elements past Kr have def2's scalar-relativistic core potentials, and there is no other relativity, no spin–orbit coupling and no counterpoise correction. The second continuum is C-PCM, with 1.2 times the van der Waals radii (1.32 Å for H, and at least 2.4 Å for metals) and no surface tensions. The values in a vacuum are on the same structures. There most ions with two or more negative charges don't bind their last electrons, which only the basis holds in. CCSD(T) is a composite estimate of its basis limit in a vacuum, with ωB97M-V's solvation energy added: Hartree–Fock in quadruple zeta, MP2's correlation extrapolated from triple and quadruple zeta (both by PySCF), and Psi4's DLPNO-CCSD(T) less its local MP2 in triple zeta, with its normal cut-offs, but for a tight one on pairs and looser ones on triples. The bases are jun-cc-pV(n+d)Z for H, B to F and Al to Cl, cc-pwCVnZ for the d block, and aug-cc-pwCVnZ less its highest diffuse shell for the heavier p block, with core potentials from Cu on. The d block's outer cores and the heavier p block's d shells are correlated, and other cores are frozen. On 14 small reactions of ours, the local approximation was 0.014 eV (0.6% of their mean size) from canonical CCSD(T) on average, and at most 0.04 eV (3%), and bound every complex a little too weakly.", "charges_and_bond_orders": "Charges, Wiberg's bond orders (both in intrinsic atomic orbitals) and frontier levels are ωB97M-V's in SMD. Atoms are numbered by their lines in that point's own structure, and angles are in degrees.", "free_energies": "A free energy adds to each method's energy the zero-point and thermal terms of a rigid rotor and harmonic oscillator, with Grimme's free-rotor entropy for soft modes, at 1 mol/L. Each state is the lowest arrangement that was found for it, with no symmetry number or entropy of conformers, so values are for one bond. Changes of conformer and of hydrogen bonds, the moves of protons away from an intermediate's centre or within the reactants' and products' complexes, and a metal's uptake of water are all taken to be fast.", "barriers_and_rates": "The barrier is the largest rise in free energy along the path, from the separate reactants, their complex, or any intermediate that is reached before that rise's top. B3LYP-D4, with estimated thermal terms, judges which minima off the path are so reached. But where such a minimum seemed deep enough to raise the barrier, and its way in lay within about 30 kJ/mol of that top, ωB97M-V at 25 °C settles it for all methods. Every method's barrier is along the path that is lowest by ωB97M-V, which needn't be its own lowest. Rates are Eyring's, with no tunnelling or recrossing. The continuum is that of pure water at 25 °C at every temperature, which is a rough stand-in for a hot or concentrated bath, and its own entropy is counted in the energy. Bringing molecules together costs a gas's entropy here, so a barrier from the separate reactants probably grows too fast with temperature, by roughly 15 kJ/mol in 100 K, and these rates give no reliable activation energy."}, "known_errors": "These calculations missed their check against measurements, in every method. On 31 measured rates of molecules in water, ωB97M-V's barriers are 13 kJ/mol (17%) off on average, which is over a hundredfold in rate. It orders 49 of 53 clearly different pairs of molecules' rates rightly, but its differences are about as far off as the measured ones are large. Against 19 etch rates of Si, Ge and their compounds, each taken as one site's barrier, it's 27 kJ/mol (30%) off, and orders only 16 of 21 clear pairs rightly, so it doesn't predict selectivities. Its 22 activation energies are 30 kJ/mol (51%) too low on average. No molecule tested an oxidation, fluoride's attack on Si, or any bond of Si or Ge but Si–O, and nothing tested HfO₂, ZrO₂, a low-k film or any III–V compound but AlN. For metals, ωB97M-V's barriers are 15 kJ/mol (29%) too low on average for eight exchanges on dissolved Al and Ga. Against nine etch rates of metals' oxides they are 44 (54%) too low, and order only 8 of 14 clear pairs rightly. In our own tests, three new searches in place of the one, with an earlier and less thorough way of following them up, moved 102 barriers by 4 kJ/mol (6%) on average, 13 of them by over 10, and by at most 26. Converging and vibrating the structures again in a triple-zeta basis on every atom moved 21 smaller cases' barriers by 1.2 kJ/mol (1.4%) on average, and by at most 4. The forces leave out the grid's response. Adding it, on a finer grid, moved 34 structures' free energies by 0.3 kJ/mol on average (0.4% of a typical barrier), and by at most 3.", "separate_reactants": {"about": "The zero of every level is the cluster alone at 1 mol/L, and the etchant together with its waters at 1 mol/L, each in the continuum. That leaves out the coming together of HF and H₃O⁺ from a dilute bath, whose free energy is +21 kJ/mol by ωB97M-V at 1 mol/L, from three waters round each. Its metal has taken up no more water there, so the other levels include any that it then binds.", "cluster": {"centre": "W6", "centre's_charge": 2.09, "centre's_neighbours": [{"atoms": "W6–N5", "group": "NH(W), which leaves", "length_ang": 1.965, "bond_order": 0.86, "charge": -1.01, "hydrogen_bonds_accepted": 0}, {"atoms": "W6–O7", "group": "O", "length_ang": 1.73, "bond_order": 1.67, "charge": -0.71, "hydrogen_bonds_accepted": 0, "angle_from_the_leaving_atom": 108}, {"atoms": "W6–O8", "group": "OH", "length_ang": 1.885, "bond_order": 0.89, "charge": -0.78, "hydrogen_bonds_accepted": 0, "angle_from_the_leaving_atom": 112}, {"atoms": "W6–O9", "group": "O", "length_ang": 1.725, "bond_order": 1.7, "charge": -0.7, "hydrogen_bonds_accepted": 0, "angle_from_the_leaving_atom": 108}], "highest_filled_eV": -10.733, "lowest_empty_eV": -0.063}, "etchant_with_its_waters": {"molecules": "HF + H₃O⁺ + 3 H₂O", "highest_filled_eV": -12.274, "imaginary_modes_counted_as_real_per_cm": ["30i"]}}, "mechanism": "binding first: the metal takes a new group, beside its waters or in place of one, and the bond breaks afterwards", "lowest_path_found": [{"point": "the reactants' complex", "molecules": "W₂H₁₂NO₁₀⁺ + HF", "free_energy_at_25_C_kJ_per_mol": {"ωB97M-V": -50.1, "PBE0-D3(BJ)": -18.4, "r²SCAN-D4": -32.1, "LC-ωPBE-D3(BJ)": -52.4, "ωB97M-V in C-PCM": -76.9}, "energy_without_thermal_terms_by_ωB97M-V_kJ_per_mol": -133.4, "centre": "W6", "centre's_charge": 2.06, "centre's_neighbours": [{"atoms": "W6–N5", "group": "NH₂(W), which leaves", "length_ang": 2.189, "bond_order": 0.48, "charge": -0.93, "hydrogen_bonds_accepted": 0}, {"atoms": "W6–O7", "group": "O", "length_ang": 1.727, "bond_order": 1.72, "charge": -0.67, "hydrogen_bonds_accepted": 0, "angle_from_the_leaving_atom": 92}, {"atoms": "W6–O8", "group": "O", "length_ang": 1.738, "bond_order": 1.64, "charge": -0.67, "hydrogen_bonds_accepted": 1, "angle_from_the_leaving_atom": 95}, {"atoms": "W6–O9", "group": "OH₂", "length_ang": 2.311, "bond_order": 0.22, "charge": -0.72, "hydrogen_bonds_accepted": 0, "angle_from_the_leaving_atom": 77}, {"atoms": "W6–O13", "group": "OH", "length_ang": 1.907, "bond_order": 0.85, "charge": -0.78, "hydrogen_bonds_accepted": 0, "angle_from_the_leaving_atom": 154}, {"atoms": "W6–O14", "group": "OH₂", "length_ang": 2.264, "bond_order": 0.25, "charge": -0.73, "hydrogen_bonds_accepted": 0, "angle_from_the_leaving_atom": 76}]}, {"point": "saddle 1", "what": "Between the two ends of its descents, W6–F10 forms and H22 moves from F10 to O4.", "unstable_mode_per_cm": "169i", "that_mode_mostly_changes": ["O4–H22", "F10–H22", "W6–F10"], "free_energy_at_25_C_kJ_per_mol": {"ωB97M-V": -36.0, "PBE0-D3(BJ)": -8.6, "r²SCAN-D4": -31.1, "LC-ωPBE-D3(BJ)": -38.0, "ωB97M-V in C-PCM": -63.8}, "energy_without_thermal_terms_by_ωB97M-V_kJ_per_mol": -116.8, "centre": "W6", "centre's_charge": 2.04, "centre's_neighbours": [{"atoms": "W6–N5", "group": "NH₂(W), which leaves", "length_ang": 2.193, "bond_order": 0.48, "charge": -0.94, "hydrogen_bonds_accepted": 0}, {"atoms": "W6–O7", "group": "OH", "length_ang": 1.917, "bond_order": 0.82, "charge": -0.8, "hydrogen_bonds_accepted": 0, "angle_from_the_leaving_atom": 155}, {"atoms": "W6–O8", "group": "O", "length_ang": 1.722, "bond_order": 1.75, "charge": -0.66, "hydrogen_bonds_accepted": 0, "angle_from_the_leaving_atom": 94}, {"atoms": "W6–O9", "group": "O", "length_ang": 1.73, "bond_order": 1.7, "charge": -0.69, "hydrogen_bonds_accepted": 0, "angle_from_the_leaving_atom": 92}, {"atoms": "W6–F10", "group": "FH", "length_ang": 2.297, "bond_order": 0.19, "charge": -0.55, "hydrogen_bonds_accepted": 0, "angle_from_the_leaving_atom": 86}, {"atoms": "W6–O14", "group": "OH₂", "length_ang": 2.27, "bond_order": 0.26, "charge": -0.72, "hydrogen_bonds_accepted": 0, "angle_from_the_leaving_atom": 75}], "other_changing_bonds": [{"atoms": "O4–H22", "length_ang": 1.225, "bond_order": 0.39}, {"atoms": "F10–H22", "length_ang": 1.114, "bond_order": 0.42}]}, {"point": "intermediate 1", "what": "an intermediate with the bond whole, and a new group other than water on the metal", "molecules": "W₂H₁₁NO₉F⁺ + H₂O", "free_energy_at_25_C_kJ_per_mol": {"ωB97M-V": -80.1, "PBE0-D3(BJ)": -47.7, "r²SCAN-D4": -66.8, "LC-ωPBE-D3(BJ)": -82.3, "ωB97M-V in C-PCM": -102.8}, "energy_without_thermal_terms_by_ωB97M-V_kJ_per_mol": -176.1, "centre": "W6", "centre's_charge": 2.09, "centre's_neighbours": [{"atoms": "W6–N5", "group": "NH₂(W), which leaves", "length_ang": 2.175, "bond_order": 0.51, "charge": -0.93, "hydrogen_bonds_accepted": 0}, {"atoms": "W6–O7", "group": "O", "length_ang": 1.721, "bond_order": 1.77, "charge": -0.64, "hydrogen_bonds_accepted": 0, "angle_from_the_leaving_atom": 93}, {"atoms": "W6–O8", "group": "O", "length_ang": 1.736, "bond_order": 1.67, "charge": -0.66, "hydrogen_bonds_accepted": 1, "angle_from_the_leaving_atom": 89}, {"atoms": "W6–O9", "group": "OH₂", "length_ang": 2.211, "bond_order": 0.3, "charge": -0.74, "hydrogen_bonds_accepted": 0, "angle_from_the_leaving_atom": 80}, {"atoms": "W6–F10", "group": "F", "length_ang": 1.916, "bond_order": 0.63, "charge": -0.53, "hydrogen_bonds_accepted": 0, "angle_from_the_leaving_atom": 160}, {"atoms": "W6–O14", "group": "OH₂", "length_ang": 2.255, "bond_order": 0.27, "charge": -0.73, "hydrogen_bonds_accepted": 0, "angle_from_the_leaving_atom": 87}]}, {"point": "saddle 2", "what": "Between the two ends of its descents, W6–N5 breaks.", "unstable_mode_per_cm": "44i", "that_mode_mostly_changes": ["N5–W6"], "free_energy_at_25_C_kJ_per_mol": {"ωB97M-V": -49.2, "PBE0-D3(BJ)": -20.5, "r²SCAN-D4": -44.1, "LC-ωPBE-D3(BJ)": -48.7, "ωB97M-V in C-PCM": -79.5}, "energy_without_thermal_terms_by_ωB97M-V_kJ_per_mol": -142.6, "centre": "W6", "centre's_charge": 2.11, "centre's_neighbours": [{"atoms": "W6–N5", "group": "NH₂(W), which leaves", "length_ang": 2.94, "bond_order": 0.07, "charge": -0.88, "hydrogen_bonds_accepted": 0}, {"atoms": "W6–O7", "group": "OH", "length_ang": 1.937, "bond_order": 0.75, "charge": -0.79, "hydrogen_bonds_accepted": 1, "angle_from_the_leaving_atom": 82}, {"atoms": "W6–O8", "group": "O", "length_ang": 1.721, "bond_order": 1.74, "charge": -0.67, "hydrogen_bonds_accepted": 0, "angle_from_the_leaving_atom": 175}, {"atoms": "W6–O9", "group": "O", "length_ang": 1.73, "bond_order": 1.69, "charge": -0.69, "hydrogen_bonds_accepted": 0, "angle_from_the_leaving_atom": 76}, {"atoms": "W6–F10", "group": "F", "length_ang": 1.923, "bond_order": 0.6, "charge": -0.56, "hydrogen_bonds_accepted": 0, "angle_from_the_leaving_atom": 74}, {"atoms": "W6–O14", "group": "OH₂", "length_ang": 2.225, "bond_order": 0.29, "charge": -0.73, "hydrogen_bonds_accepted": 0, "angle_from_the_leaving_atom": 79}]}, {"point": "the products' complex", "molecules": "WH₈NO₅⁺ + WH₅O₅F", "free_energy_at_25_C_kJ_per_mol": {"ωB97M-V": -147.7, "PBE0-D3(BJ)": -113.3, "r²SCAN-D4": -137.2, "LC-ωPBE-D3(BJ)": -150.0, "ωB97M-V in C-PCM": -182.1}, "energy_without_thermal_terms_by_ωB97M-V_kJ_per_mol": -237.0, "centre": "W6", "centre's_charge": 2.12, "centre's_neighbours": [{"atoms": "W6–N5", "group": "NH₃(W), which leaves", "length_ang": 6.098, "bond_order": 0, "charge": -0.77, "hydrogen_bonds_accepted": 0}, {"atoms": "W6–O7", "group": "O", "length_ang": 1.728, "bond_order": 1.71, "charge": -0.68, "hydrogen_bonds_accepted": 0}, {"atoms": "W6–O8", "group": "O", "length_ang": 1.74, "bond_order": 1.61, "charge": -0.69, "hydrogen_bonds_accepted": 1}, {"atoms": "W6–O9", "group": "OH", "length_ang": 1.939, "bond_order": 0.74, "charge": -0.79, "hydrogen_bonds_accepted": 1}, {"atoms": "W6–F10", "group": "F", "length_ang": 1.928, "bond_order": 0.6, "charge": -0.56, "hydrogen_bonds_accepted": 0}, {"atoms": "W6–O11", "group": "OH₂", "length_ang": 2.29, "bond_order": 0.24, "charge": -0.74, "hydrogen_bonds_accepted": 0}, {"atoms": "W6–O14", "group": "OH₂", "length_ang": 2.305, "bond_order": 0.23, "charge": -0.72, "hydrogen_bonds_accepted": 0}]}], "barrier": {"at_25_C_kJ_per_mol": {"ωB97M-V": 30.9, "PBE0-D3(BJ)": 27.2, "r²SCAN-D4": 22.7, "LC-ωPBE-D3(BJ)": 33.6, "ωB97M-V in C-PCM": 23.3}, "range_over_the_methods_kJ_per_mol": 10.9, "that_range_as_percent_of_ωB97M-V's_barrier": 35, "by_ωB97M-V_it_runs": "from intermediate 1 to saddle 2", "its_parts_by_ωB97M-V_kJ_per_mol": {"energy_in_a_vacuum": 35.4, "the_continuum": -1.9, "zero_point_energy": -5.8, "thermal_enthalpy": -2.8, "minus_T_times_entropy": 5.9}, "the_same_rise_by_the_structures'_B3LYP-D4_kJ_per_mol": 27.8}, "rates": [{"celsius": 25, "barrier_by_ωB97M-V_kJ_per_mol": 30.9, "log10_of_the_rate_per_second_with_1_mol_per_L_of_etchant_with_its_parts_together": {"ωB97M-V": 7.4, "PBE0-D3(BJ)": 8.0, "r²SCAN-D4": 8.8, "LC-ωPBE-D3(BJ)": 6.9, "ωB97M-V in C-PCM": 8.7}}, {"celsius": 80, "barrier_by_ωB97M-V_kJ_per_mol": 32.1, "log10_of_the_rate_per_second_with_1_mol_per_L_of_etchant_with_its_parts_together": {"ωB97M-V": 8.1, "PBE0-D3(BJ)": 8.7, "r²SCAN-D4": 9.3, "LC-ωPBE-D3(BJ)": 7.7, "ωB97M-V in C-PCM": 9.2}}], "another_path": {"mechanism": "binding first: the metal takes a new group, beside its waters or in place of one, and the bond breaks afterwards", "points": ["the reactants' complex", {"point": "saddle 3", "what": "Between the two ends of its descents, W6–F10 forms.", "unstable_mode_per_cm": "58i", "that_mode_mostly_changes": ["W6–F10"], "free_energy_at_25_C_kJ_per_mol": {"ωB97M-V": -34.5, "PBE0-D3(BJ)": -8.8, "r²SCAN-D4": -28.8, "LC-ωPBE-D3(BJ)": -36.0, "ωB97M-V in C-PCM": -61.4}, "energy_without_thermal_terms_by_ωB97M-V_kJ_per_mol": -117.8, "centre": "W6", "centre's_charge": 2.06, "centre's_neighbours": [{"atoms": "W6–N5", "group": "NH₂(W), which leaves", "length_ang": 2.192, "bond_order": 0.48, "charge": -0.93, "hydrogen_bonds_accepted": 0}, {"atoms": "W6–O7", "group": "OH", "length_ang": 1.906, "bond_order": 0.86, "charge": -0.78, "hydrogen_bonds_accepted": 0, "angle_from_the_leaving_atom": 157}, {"atoms": "W6–O8", "group": "O", "length_ang": 1.714, "bond_order": 1.79, "charge": -0.62, "hydrogen_bonds_accepted": 0, "angle_from_the_leaving_atom": 95}, {"atoms": "W6–O9", "group": "O", "length_ang": 1.745, "bond_order": 1.58, "charge": -0.7, "hydrogen_bonds_accepted": 1, "angle_from_the_leaving_atom": 88}, {"atoms": "W6–F10", "group": "FH", "length_ang": 2.546, "bond_order": 0.1, "charge": -0.53, "hydrogen_bonds_accepted": 0, "angle_from_the_leaving_atom": 90}, {"atoms": "W6–O14", "group": "OH₂", "length_ang": 2.156, "bond_order": 0.35, "charge": -0.73, "hydrogen_bonds_accepted": 0, "angle_from_the_leaving_atom": 77}]}, {"point": "intermediate 2", "what": "an intermediate with the bond whole, and a new group other than water on the metal", "molecules": "W₂H₁₁NO₉F⁺ + H₂O", "free_energy_at_25_C_kJ_per_mol": {"ωB97M-V": -39.7, "PBE0-D3(BJ)": -14.7, "r²SCAN-D4": -37.5, "LC-ωPBE-D3(BJ)": -41.9, "ωB97M-V in C-PCM": -73.1}, "energy_without_thermal_terms_by_ωB97M-V_kJ_per_mol": -120.9, "centre": "W6", "centre's_charge": 2.11, "centre's_neighbours": [{"atoms": "W6–N5", "group": "NH₂(W), which leaves", "length_ang": 2.235, "bond_order": 0.44, "charge": -0.92, "hydrogen_bonds_accepted": 0}, {"atoms": "W6–O7", "group": "OH", "length_ang": 1.901, "bond_order": 0.89, "charge": -0.76, "hydrogen_bonds_accepted": 0, "angle_from_the_leaving_atom": 164}, {"atoms": "W6–O8", "group": "O", "length_ang": 1.706, "bond_order": 1.84, "charge": -0.59, "hydrogen_bonds_accepted": 0, "angle_from_the_leaving_atom": 96}, {"atoms": "W6–O9", "group": "OH", "length_ang": 1.892, "bond_order": 0.9, "charge": -0.77, "hydrogen_bonds_accepted": 0, "angle_from_the_leaving_atom": 80}, {"atoms": "W6–F10", "group": "FH", "length_ang": 2.534, "bond_order": 0.11, "charge": -0.53, "hydrogen_bonds_accepted": 0, "angle_from_the_leaving_atom": 90}, {"atoms": "W6–O14", "group": "OH", "length_ang": 1.863, "bond_order": 0.98, "charge": -0.75, "hydrogen_bonds_accepted": 0, "angle_from_the_leaving_atom": 81}]}, {"point": "saddle 4", "what": "Between the two ends of its descents, H22 moves from F10 to O4.", "unstable_mode_per_cm": "212i", "that_mode_mostly_changes": ["O4–H22", "F10–H22"], "free_energy_at_25_C_kJ_per_mol": {"ωB97M-V": -43.0, "PBE0-D3(BJ)": -17.5, "r²SCAN-D4": -43.8, "LC-ωPBE-D3(BJ)": -46.8, "ωB97M-V in C-PCM": -76.9}, "energy_without_thermal_terms_by_ωB97M-V_kJ_per_mol": -121.7, "note": "By ωB97M-V, with the thermal terms, it lies under a neighbouring minimum, and so is no barrier from that side.", "centre": "W6", "centre's_charge": 2.11, "centre's_neighbours": [{"atoms": "W6–N5", "group": "NH₂(W), which leaves", "length_ang": 2.251, "bond_order": 0.42, "charge": -0.92, "hydrogen_bonds_accepted": 0}, {"atoms": "W6–O7", "group": "OH", "length_ang": 1.901, "bond_order": 0.88, "charge": -0.78, "hydrogen_bonds_accepted": 0, "angle_from_the_leaving_atom": 80}, {"atoms": "W6–O8", "group": "O", "length_ang": 1.71, "bond_order": 1.83, "charge": -0.6, "hydrogen_bonds_accepted": 0, "angle_from_the_leaving_atom": 96}, {"atoms": "W6–O9", "group": "OH", "length_ang": 1.871, "bond_order": 0.96, "charge": -0.76, "hydrogen_bonds_accepted": 0, "angle_from_the_leaving_atom": 81}, {"atoms": "W6–F10", "group": "F", "length_ang": 2.313, "bond_order": 0.18, "charge": -0.57, "hydrogen_bonds_accepted": 1, "angle_from_the_leaving_atom": 88}, {"atoms": "W6–O14", "group": "OH", "length_ang": 1.905, "bond_order": 0.88, "charge": -0.77, "hydrogen_bonds_accepted": 0, "angle_from_the_leaving_atom": 165}], "other_changing_bonds": [{"atoms": "O4–H22", "length_ang": 1.205, "bond_order": 0.41}, {"atoms": "F10–H22", "length_ang": 1.131, "bond_order": 0.4}]}, "intermediate 1", "saddle 2", "the products' complex"], "barrier_at_25_C_kJ_per_mol": {"ωB97M-V": 30.9, "PBE0-D3(BJ)": 27.2, "r²SCAN-D4": 22.7, "LC-ωPBE-D3(BJ)": 33.6, "ωB97M-V in C-PCM": 23.3}}, "net_reaction": {"about": "That bond's reaction with the neutral reagent, between separate molecules in the continuum with no explicit water, each at 1 mol/L but for water, which is pure. The form of [NH2][W](=[O])(=[O])[OH] that is used has NH₃(W) and O(W) in place of the named form's NH₂(W) and OH(W), since none was found that is clearly lower by ωB97M-V. Against eight measured equilibria, ωB97M-V's net reactions are 28 kJ/mol (109%) too favourable for the four in which HF replaces a borate's OH, and 6 (47%) off on average for the rest. Against the NBS tables (Wagman et al., J. Phys. Chem. Ref. Data 11, Suppl. 2, 1982), ωB97M-V in SMD hydrates a lone HF 14 kJ/mol (43%) too weakly, and a water 4 kJ/mol (16%) too strongly, which by itself makes the side with HF too high.", "smiles": "F + [O]=[W](=[O])([OH])[NH][W](=[O])(=[O])[OH] >> [NH2][W](=[O])(=[O])[OH] + [O]=[W](=[O])([OH])[F]", "free_energy_at_25_C_kJ_per_mol": {"ωB97M-V": -63.7, "PBE0-D3(BJ)": -59.5, "r²SCAN-D4": -71.9, "LC-ωPBE-D3(BJ)": -65.6, "CCSD(T)": -66.0, "ωB97M-V in C-PCM": -56.6}, "energy_without_thermal_terms_by_ωB97M-V_kJ_per_mol": -64.3}, "other_saddles_or_held_points": {"about": "These are the structures' own B3LYP-D4 energies, with no thermal terms, above the reactants' complex. None is on the paths above.", "list": [{"between": ["intermediate 1", "an intermediate with the bond whole, and a new group other than water on the metal"], "is_a_saddle": true, "energy_kJ_per_mol": 41.1, "changing_bonds_ang": ["N–H 1.31", "O–H 1.57", "O–H 1.02", "O–H 1.21"]}, {"between": ["the reactants' complex", "an intermediate with the bond whole, and a new group other than water on the metal"], "is_a_saddle": true, "energy_kJ_per_mol": 53.4, "changing_bonds_ang": ["W–F 3.40", "F–H 1.00", "O–H 1.47"]}]}, "starts_in_the_search": 9280, "series": ["MO₂(OH)–NHMO₂OH, in which what changes is the element M", "WO₂(OH)–NHWO₂OH with each etchant"], "structures_ang": {"the separate cluster": ["O 1.040 -1.077 -1.860", "W 0.674 -1.656 -0.275", "O 2.083 -2.374 0.423", "O -0.694 -2.953 -0.305", "N 0.185 -0.097 0.815", "W -0.658 1.573 0.216", "O -1.735 1.180 -1.079", "O 0.614 2.803 -0.432", "O -1.555 2.213 1.544", "H -1.362 -2.948 -1.013", "H 0.420 -0.152 1.815", "H 0.988 3.489 0.150"], "the reactants' complex": ["O -2.617 1.050 -0.106", "W -0.928 1.340 -0.259", "O -0.559 0.961 -1.911", "O -0.975 3.287 -0.223", "N -0.339 -0.641 0.423", "W 1.417 -1.847 -0.083", "O 1.634 -2.347 1.556", "O 2.483 -0.487 -0.275", "O -0.304 -3.388 -0.152", "F -2.653 4.610 1.059", "O 1.218 1.789 0.185", "O -0.906 1.554 2.047", "O 2.358 -3.159 -1.097", "O 0.376 -1.552 -2.072", "H -0.156 3.783 -0.393", "H -0.327 -0.600 1.448", "H -0.562 -3.729 -1.025", "H -1.992 4.091 0.558", "H -0.200 -4.159 0.430", "H -1.154 -1.225 0.202", "H 1.864 1.049 0.043", "H -1.795 1.631 2.432", "H -0.387 2.287 2.421", "H 2.074 -4.088 -1.100", "H 0.042 -0.641 -2.256", "H 1.486 2.262 0.990", "H 0.903 -1.831 -2.839"], "saddle 1": ["O -1.929 -0.116 1.308", "W -1.301 -0.681 -0.192", "O -2.438 -2.089 -0.712", "O -1.726 0.601 -1.344", "N 0.576 0.335 0.310", "W 1.033 2.481 0.285", "O 0.644 4.337 0.560", "O 2.381 2.339 1.347", "O 1.723 2.382 -1.299", "F -0.967 2.736 -0.815", "O -0.252 -2.301 0.893", "O 1.490 -3.427 -0.756", "O 0.028 -1.456 -1.844", "O -0.522 2.235 1.920", "H -0.055 4.758 0.031", "H 0.798 0.050 1.271", "H 0.495 -0.803 -2.392", "H -1.019 3.041 2.136", "H 0.457 -2.822 0.420", "H -1.175 1.501 1.877", "H 0.670 -2.184 -1.631", "H -1.414 1.768 -1.135", "H 1.330 -0.065 -0.258", "H -2.698 -2.831 -0.139", "H 2.442 -3.314 -0.604", "H 0.058 -2.127 1.798", "H 1.372 -4.350 -1.034"], "intermediate 1": ["O 2.038 -1.014 0.628", "W 1.626 0.582 0.098", "O 1.514 0.442 -1.627", "O 3.239 1.575 0.276", "N -0.470 0.206 0.600", "W -2.190 0.246 -0.730", "O -3.306 0.447 0.564", "O -1.754 1.863 -1.185", "O -2.049 -1.926 -0.338", "F -3.431 -0.283 -2.091", "O 0.673 2.629 -0.130", "O 1.383 1.256 2.308", "O 0.296 -3.032 -0.448", "O -0.829 -0.533 -2.350", "H 3.728 1.611 1.115", "H -0.720 0.923 1.290", "H -1.148 -2.400 -0.366", "H 0.118 -0.251 -2.283", "H -2.514 -2.232 0.458", "H -0.488 -0.674 1.124", "H -0.208 2.617 -0.573", "H 1.450 0.542 2.964", "H 1.953 1.975 2.628", "H 0.958 -2.427 -0.052", "H 0.378 -3.862 0.046", "H 0.585 3.197 0.653", "H -0.831 -1.477 -2.580"], "saddle 2": ["O 1.373 2.060 -1.721", "W 0.056 1.120 -1.178", "O -1.644 -0.092 -0.247", "O 0.988 -0.504 -0.771", "N 0.011 1.917 0.612", "W 0.513 0.297 3.013", "O -0.519 -1.002 2.014", "O 0.933 -0.557 4.446", "O -0.827 1.304 3.443", "F 1.860 1.670 2.997", "O -0.066 -2.622 -2.071", "O -1.371 2.084 -1.970", "O -0.369 -0.132 -2.948", "O 2.054 -0.509 1.625", "H -0.343 -1.120 -2.820", "H 0.612 2.712 0.831", "H -0.101 -1.855 1.806", "H -2.494 0.351 -0.092", "H 0.492 -3.280 -2.516", "H 0.669 -1.397 -1.052", "H -1.142 0.081 -3.497", "H 2.906 -0.042 1.620", "H -0.884 1.994 1.100", "H -1.365 -0.505 0.614", "H -0.844 -3.106 -1.747", "H 1.746 -0.568 0.673", "H -2.244 1.702 -2.162"], "the products' complex": ["O 2.028 -0.158 -0.647", "W 1.967 1.545 0.273", "O 3.025 1.292 1.615", "O 2.845 2.571 -0.801", "N 1.040 3.312 1.231", "W -1.742 -1.578 -1.124", "O -3.415 -1.590 -1.556", "O -1.043 -0.290 -2.063", "O -1.795 -0.595 0.547", "F -1.223 -3.084 -2.208", "O 0.301 -2.160 -0.269", "O 0.346 0.607 1.500", "O 0.060 1.858 -0.896", "O -2.215 -3.297 0.337", "H 0.655 0.061 2.241", "H 0.494 3.879 0.574", "H -2.352 -0.935 1.266", "H 1.759 3.924 1.631", "H 0.711 -2.932 -0.692", "H 0.966 -1.419 -0.340", "H -2.737 -4.035 -0.021", "H 0.086 2.581 -1.543", "H 0.410 3.041 1.993", "H 2.087 -0.129 -1.617", "H -0.322 1.067 -1.362", "H -1.470 -3.696 0.817", "H -0.465 0.160 1.116"], "saddle 3": ["O -1.544 -1.934 0.859", "W -0.893 -1.346 -0.628", "O -1.616 -2.597 -1.856", "O -1.790 0.129 -0.929", "N 0.768 -0.300 0.323", "W 1.357 1.796 0.069", "O 1.211 3.691 0.211", "O 2.938 1.587 0.698", "O 1.508 1.489 -1.642", "F -1.002 2.379 -0.690", "O 0.773 -2.911 -0.515", "O -1.694 0.249 2.694", "O 0.408 -0.821 -2.399", "O 0.120 1.835 1.834", "H 0.427 4.161 -0.118", "H 0.704 -0.516 1.324", "H 1.074 -1.463 -2.696", "H -0.143 2.723 2.129", "H 1.012 -3.216 0.378", "H -0.599 1.176 2.159", "H 0.866 0.057 -2.323", "H -1.439 1.482 -0.834", "H 1.624 -0.775 0.012", "H -1.416 -2.558 -2.807", "H -1.731 -0.579 2.173", "H 0.590 -3.713 -1.034", "H -1.515 -0.027 3.607"], "intermediate 2": ["O -1.403 0.735 -1.039", "W -0.991 -0.971 -0.940", "O -2.627 -1.859 -1.316", "O -0.089 -1.274 -2.380", "N 0.847 -0.633 0.145", "W 2.208 1.107 -0.197", "O 2.955 2.761 -0.766", "O 3.582 0.428 0.552", "O 2.248 0.304 -1.910", "F 0.328 2.365 -1.342", "O -1.800 -0.894 1.154", "O -1.269 1.529 2.114", "O -0.501 -3.036 -0.079", "O 1.240 1.762 1.254", "H 2.430 3.418 -1.254", "H 0.674 -0.672 1.153", "H -1.200 -3.695 -0.230", "H 0.284 1.704 1.536", "H -1.647 -0.020 1.614", "H -1.877 2.179 1.722", "H 1.519 -0.182 -2.346", "H -0.476 1.749 -1.265", "H 1.459 -1.432 -0.059", "H -3.314 -1.978 -0.639", "H 0.333 -3.463 -0.342", "H -1.591 -1.603 1.785", "H -1.324 1.671 3.074"], "saddle 4": ["O -1.793 1.954 0.693", "W -0.230 1.689 0.029", "O 0.415 3.454 -0.172", "O 0.709 1.045 1.399", "N -0.811 -0.274 -0.627", "W -1.215 -2.039 0.710", "O -2.577 -0.850 1.293", "O -2.093 -2.950 -0.441", "O 0.535 -2.450 0.188", "F -0.038 -0.934 2.366", "O -0.935 2.057 -2.084", "O 1.569 1.167 -1.220", "O 2.732 -0.943 -0.094", "O -1.358 -3.246 2.177", "H 2.078 0.375 -0.886", "H -0.161 -0.610 -1.344", "H 3.132 -0.672 0.750", "H -0.945 -3.023 3.028", "H -2.501 0.115 1.408", "H -0.788 2.963 -2.407", "H 1.356 -1.888 0.140", "H 0.371 0.051 1.992", "H -1.714 -0.169 -1.103", "H 1.190 3.677 -0.716", "H 3.435 -1.412 -0.574", "H -1.851 1.828 -2.321", "H 1.489 1.086 -2.185"]}, "run_times": ["search by a learned potential (OrbMol-v2) plus a model of solvation (27 atoms): 530 s on 32 vCPUs (AMD EPYC).", "convergence of saddles, with the descents to their ends, by B3LYP-D4 in C-PCM water, in PySCF, 10 runs (27 atoms): 415 to 1,897 s each on 16 vCPUs (AMD EPYC, Intel Xeon).", "relaxation of the lowest candidates by B3LYP-D4 in C-PCM water, in PySCF, 10 runs (27 atoms): 57 to 1,098 s each on 16 vCPUs (AMD EPYC, Intel Xeon).", "search by a learned potential (OrbMol-v2) plus a model of solvation, 7 runs (8 to 27 atoms): 17 to 1,471 s each on 16 vCPUs (AMD EPYC, Intel Xeon).", "vibrations by B3LYP-D4 in C-PCM water, in PySCF, 10 runs (27 atoms): 678 to 1,568 s each on 32 vCPUs (AMD EPYC, Intel Xeon).", "def2-TZVPD single points in PySCF, in four functionals in SMD water, and in ωB97M-V also in C-PCM and a vacuum, 16 runs (27 atoms): 845 to 1,442 s each on 8 vCPUs (AMD EPYC, Intel Xeon).", "relaxation of the lowest candidates by B3LYP-D4 in C-PCM water, in PySCF (12 atoms): 436 s on 8 vCPUs (Intel Xeon).", "vibrations by B3LYP-D4 in C-PCM water, in PySCF (12 atoms): 219 s on 16 vCPUs (AMD EPYC).", "relaxation of the lowest candidates by B3LYP-D4 in C-PCM water, in PySCF, 9 runs (2 to 15 atoms): 12 to 165 s each on 4 vCPUs (AMD EPYC, Intel Xeon).", "vibrations by B3LYP-D4 in C-PCM water, in PySCF, 5 runs (2 to 15 atoms): 7 to 311 s each on 4 vCPUs (AMD EPYC).", "search by a learned potential (OrbMol-v2) plus a model of solvation, 3 runs (2 to 8 atoms): 11 to 137 s each on 4 vCPUs (AMD EPYC).", "def2-TZVPD single points in PySCF, in four functionals in SMD water, and in ωB97M-V also in C-PCM and a vacuum, 6 runs (2 to 15 atoms): 11 to 592 s each on 4 vCPUs (AMD EPYC, Intel Xeon)."]}